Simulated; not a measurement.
{"formula": "Cs2PbCe2Se6", "space_group": "C2/m", "property": "relaxed structure and formation energy", "method": {"name": "r²SCAN+rVV10", "program": "our DFT code", "known_error": "On compounds with a large volume per atom in our tests, it missed measured formation enthalpies by 0.06 eV per atom and volumes by 1.7% on average. Its competing phases and elements may have used any of our builds. Put on one zero, their energies agreed within 0.13 meV per atom in nine of ten, but about one magnetic run in fifty ended in another state."}, "notes": ["A learned potential took the relaxation's first steps, and DFT finished it. No distortion of lower symmetry was looked for, except any that an order of spins or orbitals brings, so the crystal may be unstable against one.", "The values with spin–orbit coupling rest on a further run, with no atom moved. All the others leave it out. In our tests on six compounds, our DFT code and VASP differed by 0.01 eV per atom on average in the coupling's effect on the formation energy.", "The hull is built from a list of measured and predicted phases of these elements, in the same method. Most of those were relaxed by a learned potential and then loosely by DFT, which in a few left the potential's cell as it was.", "Without spin–orbit coupling, which lowers free atoms of Tl, Pb, Bi and Po, the cohesive energy is too high.", "A label such as Se1 counts that element's sites, in the structure's order.", "The formation energy is relative to bcc Cs, fcc Pb, fcc Ce and trigonal Se.", "Our list of phases has no other structure of this formula, so none was compared.", "r²SCAN leaves the 4f electron of trivalent Ce at the Fermi level, which can make an insulator a metal. A partly filled 4f shell has several states in r²SCAN, and a calculation can end in one that is up to 0.1 eV per atom above the lowest."], "caution": "Some of these results are doubtful; see the notes after them.", "structure": {"cell": {"a": 7.406, "b": 12.883, "c": 8.688, "beta": 105.24}, "sites": [["Cs", "4g", 0, 0.1585, 0], ["Pb", "2c", 0, 0, 0.5], ["Ce", "4h", 0, 0.334, 0.5], ["Se", "4i", 0.2987, 0, 0.3121], ["Se", "8j", 0.2345, 0.1781, 0.686]], "relaxed_in": "r²SCAN+rVV10", "before_relaxation": {"source": "a calculated one from the Alexandria database", "space_group": "C2/m", "cell": {"a": 7.49, "b": 13.066, "c": 8.798, "beta": 105.3}, "sites": [["Cs", "4g", 0, 0.1596, 0], ["Pb", "2c", 0, 0, 0.5], ["Ce", "4h", 0, 0.3342, 0.5], ["Se", "4i", 0.2998, 0, 0.3146], ["Se", "8j", 0.2341, 0.179, 0.6833]]}}, "values": {"formation_energy_eV_per_atom": -1.581, "energy_above_hull_meV_per_atom": 36, "cohesive_energy_eV_per_atom": 4.27, "band_gap_eV": 0.94, "gap_is_direct": true, "least_direct_gap_eV": 0.94, "density_g_per_cm3": 5.1, "volume_Å3_per_atom": 36.35, "magnetic_order": "none", "formation_energy_with_spin_orbit_eV_per_atom": -1.565, "band_gap_with_spin_orbit_eV": 0.86, "least_direct_gap_with_spin_orbit_eV": 0.86, "dimensions_of_bonding": 3, "is_polar": false, "nearest_neighbours_Å": {"Ce–Se": 2.86, "Pb–Se": 3.07, "Cs–Se": 3.59}, "neighbours": {"Cs": "6 Se (2 at 3.59, 2 at 3.61 and 2 at 3.64 Å)", "Pb": "6 Se (4 at 3.07 and 2 at 3.08 Å) [PbSe₆ octahedron, angles 83 to 97°]", "Ce": "6 Se at 2.86 Å [CeSe₆ octahedron, angles 83 to 93°]", "Se1": "2 Ce at 2.86 Å, 1 Pb at 3.08 Å and 2 Cs at 3.64 Å", "Se2": "2 Ce at 2.86 Å, 1 Pb at 3.07 Å and 2 Cs at 3.59 and 3.61 Å"}, "lowest_mixture_of_other_formulas": [{"formula": "Cs3PbCe2Se6", "space_group": "C2/m", "share_of_atoms": 0.364, "formation_energy_eV_per_atom": -1.677, "structure_is_from": "Alexandria"}, {"formula": "CsCe2Se6", "space_group": "Immm", "share_of_atoms": 0.273, "formation_energy_eV_per_atom": -1.599, "structure_is_by_analogy": true}, {"formula": "CsCeSe2", "space_group": "R-3m", "share_of_atoms": 0.242, "formation_energy_eV_per_atom": -2.023, "structure_is_by_analogy": true}, {"formula": "PbSe", "space_group": "Fm-3m", "share_of_atoms": 0.121, "formation_energy_eV_per_atom": -0.669, "structure_is_from": "the Materials Project"}], "energy_above_that_mixture_meV_per_atom": 36}, "notes_on_the_results": {"notes": ["Through its 6 Se, Pb shares edges with 6 Ce. Through its 6 Se, Ce shares edges with 3 Pb and 3 Ce. That count leaves out Cs.", "No moments survive from a start with parallel spins.", "The band gap is direct, at a point near k = (0, 0.33, 0). The conduction bands are as low at the zone-boundary point k = (0, 0, 0.5), to within 0.01 eV. Here k is in the reciprocal axes of the conventional cell.", "Spin–orbit coupling narrows the gap in r²SCAN+rVV10 little, if at all. In our tests on such compounds of Pb, Bi or Po, that gap was typically 20 to 30% narrower than HSE06's, which may itself be too wide.", "Its Ce comes out tetravalent, with no moment, which is doubtful in a compound without N, O, F or Cl: in our tests Ce was trivalent in all 30 such compounds that had a gap and a measured structure, though most of their formulas ask for that. So the real crystal, if it exists, may have moments on Ce, and then a narrower gap or none, whatever the method's usual error."]}, "run_times": {"relaxation_and_ground_state": ["The learned potential PET-MAD, first guess at the structure, which DFT may not use (11 atoms): 17 s on 4 vCPUs (AMD EPYC).", "Our DFT code, r²SCAN+rVV10 single point, 2 runs (11 atoms): 19 s (30 k-points) and 28 s (3×3×3 k-mesh, spin-polarised) on 4 vCPUs (Intel Xeon).", "Our DFT code, r²SCAN+rVV10 single point (11 atoms, 128 k-points): 15 s on 16 vCPUs (Intel Xeon).", "Our DFT code, r²SCAN+rVV10 relaxation, 2 runs (11 atoms): 14 s (48 k-points, 5 steps) and 15 s (100 k-points, 2 steps) on 16 vCPUs (Intel Xeon).", "Our DFT code, r²SCAN+rVV10 single point with band energies, 2 runs (11 atoms, 80 k-points): 10 s (bands at 15 k-points) and 32 s (bands at 111 k-points) on 16 vCPUs (Intel Xeon).", "Our DFT code, r²SCAN+rVV10+SOC single point with band energies (11 atoms, 30 k-points, bands at 11 k-points): 22 s on 16 vCPUs (Intel Xeon).", "Together these used 33 vCPU-minutes."]}}